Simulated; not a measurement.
{"reaction": "[InH2(NEtMe)]2 → 2 InH2(NEtMe)", "what": "Splitting the dimer of (ethylmethylamido)dihydridoindium, in the gas", "ligands": {"NEtMe": "ethylmethylamido"}, "about": "Each species is calculated as one uncharged molecule in vacuum, in its lowest form found, whatever its form in a real solid, liquid or vapour. Molecules are chosen to fill series, and some have never been made.", "series": ["Splitting the dimer of MH2(NEtMe), in the gas", "Splitting the dimer of In(NEtMe)Z2, in the gas", "Splitting the dimer of InH2Z, in the gas"], "method": {"program": "The DFT code, in Gaussian basis sets, with all electrons and scalar relativity (X2C).", "structures": "Shapes, conformers and spins were searched with the learned potential OrbMol-v2. The lowest few of each spin were then relaxed in PBE0-D3(BJ), which also gave the harmonic vibrations. That used x2c-TZVPPall on C and H, and the energies' basis on other atoms.", "energies": "Single points on those structures, each with a search for lower electronic states, in x2c-TZVPPall (quadruple zeta from K on) with added diffuse functions, and with no counterpoise correction. Open shells are unrestricted, and so is a singlet where that lowers it. Each species has the spin that is lowest in ωB97M-V, which is the main method. ωB97M(2) is a double hybrid.", "CCSD(T)": "On restricted Hartree–Fock orbitals, in x2c-TZVPPall, plus MP2's change on going to x2c-QZVPPall with added diffuse functions. Hf to Hg instead have cc-pwCVTZ-PP and cc-pwCVQZ-PP, with core potentials. The valence is correlated, with any shells just under it, and the rest is frozen. It isn't extrapolated to a complete basis.", "thermal_terms": "An ideal gas at 1 bar, of rigid rotors with PBE0-D3(BJ)'s unscaled harmonic vibrations. The entropy of modes under about 100 cm⁻¹ is damped by Grimme's formula. Only one conformer counts, so entropies and free energies of floppy molecules are rough. All the methods share these terms, and the spin–orbit shift.", "charges_and_bond_orders": "Intrinsic charges and spin populations come from the DFT code's own form of intrinsic atomic orbitals, and bond orders are Wiberg–Mayer indices in similar orbitals.", "spin_orbit_coupling": "Its shift is that of self-consistent two-component PBE0, in a triple-zeta basis with spin–orbit core potentials on heavy atoms. A light degenerate radical has its first-order lowering instead, and a free F, Cl or Br atom has its hydride's shift plus that lowering (an atom's from the DFT code's built-in PBE atom)."}, "check_against_measurements": "This reaction counts as unchecked, as the check had too few cases like it. On 20 measured enthalpies of splitting dimers (halides of Li, Na, K, Al, Ga, In, Sn and Fe, and Al2Me6), ωB97M-V is off by a mean of 5 kJ/mol (3.1%), and passes the marks that were set beforehand.", "check_of_the_search": "Of 139 random reactions that were searched again, with 2.5 times the effort and other random starts, 0 of 263 species and 2 of 32 saddles came out over 4 kJ/mol lower. The largest fall in a barrier was 41 kJ/mol (13%). The reaction enthalpies moved by a mean of 0.1 kJ/mol (0.04%). That leaves out 1 whose repeat hadn't ended.", "products_less_reactants": {"enthalpy_at_298_K_kJ_per_mol": {"ωB97M-V": 202.8, "PBE0-D3(BJ)": 192.5, "r²SCAN-D4": 194.5, "ωB97M(2)": 206.0, "CCSD(T)": 207.8}, "agreement": "The 5 values agree on its sign. They span 15 kJ/mol, or 8% of ωB97M-V's.", "its_parts_kJ_per_mol": {"ωB97M-V electronic energy": 210.9, "spin–orbit shift": -0.2, "PBE0-D3(BJ) zero-point energy": -8.3, "heating to 298 K": 0.5}, "PBE0-D3(BJ)_entropy_at_298_K_J_per_mol_K": 201, "ωB97M-V_Gibbs_energy_at_1_bar_kJ_per_mol": {"298 K": 143, "500 K": 101, "700 K": 59}, "D3(BJ)_dispersion's_part_of_PBE0's_value_kJ_per_mol": 28.8}, "ceilings_on_the_rate": {"method": "A rough ceiling, as no path was searched: the equilibrium constant, times the rate at which the two products would rejoin if every collision of hard spheres 5 Å across did so, and at most kT/h. A barrier to rejoining, a change of spin or the need to line up makes the real rate lower, perhaps by powers of ten. It's the forward rate alone, in the high-pressure limit, so a small molecule at a reactor's pressure can be far slower, and a surface far faster. The rates aren't checked against measurements, and an error of 10 kJ/mol changes one 8-fold at 300 °C. The methods share their entropies, whose error can be tenfold too, and isn't in the spread.", "200 °C": {"log10_of_the_rate_per_s": {"ωB97M-V": -2.4, "PBE0-D3(BJ)": -1.3, "r²SCAN-D4": -1.5, "ωB97M(2)": -2.8, "CCSD(T)": -3.0}, "spread_across_methods_in_powers_of_ten": 1.7, "in_ωB97M-V": {"set_by": "the products' parting", "ΔH_kJ_per_mol": 200, "log10_of_the_prefactor_of_exp(−ΔH/RT)_per_s": 19.7}}, "300 °C": {"log10_of_the_rate_per_s": {"ωB97M-V": 1.5, "PBE0-D3(BJ)": 2.4, "r²SCAN-D4": 2.2, "ωB97M(2)": 1.2, "CCSD(T)": 1.0}, "spread_across_methods_in_powers_of_ten": 1.4, "in_ωB97M-V": {"set_by": "the products' parting", "ΔH_kJ_per_mol": 199, "log10_of_the_prefactor_of_exp(−ΔH/RT)_per_s": 19.6}}, "400 °C": {"log10_of_the_rate_per_s": {"ωB97M-V": 4.2, "PBE0-D3(BJ)": 5.0, "r²SCAN-D4": 4.8, "ωB97M(2)": 3.9, "CCSD(T)": 3.8}, "spread_across_methods_in_powers_of_ten": 1.2, "in_ωB97M-V": {"set_by": "the products' parting", "ΔH_kJ_per_mol": 197, "log10_of_the_prefactor_of_exp(−ΔH/RT)_per_s": 19.5}}}, "species": [{"species": "[InH2(NEtMe)]2", "name": "(ethylmethylamido)dihydridoindium dimer", "formula": "C6H20In2N2", "spin": "singlet", "starts_relaxed": {"by the learned potential": 64, "by DFT, until clearly higher": 3}, "in_PBE0-D3(BJ)": {"bonds_to_the_centre": [{"ligand": "H", "count": 4, "distances_Å": {"In–H": 1.725}, "bond_order": 0.92, "relaxed_force_constant_N_per_m": 186, "ligand's_intrinsic_charge_e": -0.18}, {"ligand": "NEtMe", "count": 2, "binds": "bridging", "distances_Å": {"In–N": [2.23, 2.232]}, "sum_of_those_bonds'_orders": 1.04, "ligand's_intrinsic_charge_e": -0.26}], "angles_degrees": {"H–In–H": [130], "H–In–N": [107, 108, 109], "N–In–N": [85]}, "distance_between_the_centres_Å": 3.248, "bond_order_between_the_centres": 0.04, "centre's_charge_e": {"intrinsic": 0.6, "Bader": 1.28}, "dipole_moment_D": 0.33, "highest_filled_level_eV": -6.8, "orbital_gap_eV": 6.45, "zero_point_energy_kJ_per_mol": 648.3, "entropy_at_298_K_J_per_mol_K": 539, "strongest_harmonic_infrared_bands_[cm⁻¹,km/mol]": [[553, 287], [573, 474], [1795, 228], [1810, 479], [3000, 132]], "atoms_Å": "In 0.000 0.000 0.000; H 1.022 -0.105 -1.386; H -1.681 -0.340 0.169; C 1.668 -3.078 0.536; C 2.149 -1.861 1.305; N 1.090 -0.932 1.710; C 0.191 -1.542 2.687; H 0.997 -3.702 1.128; H 1.145 -2.782 -0.378; H 2.518 -3.697 0.242; H 2.863 -1.309 0.688; H 2.700 -2.196 2.197; H -0.530 -0.807 3.048; H -0.380 -2.377 2.270; H 0.745 -1.917 3.557; In 1.893 1.018 2.435; H 3.467 1.208 1.757; H 1.317 1.274 4.040; C 0.210 3.384 -1.031; C 1.066 2.938 0.141; N 0.443 1.939 1.014; C -0.718 2.489 1.710; H -0.055 2.534 -1.666; H -0.712 3.869 -0.707; H 0.758 4.097 -1.648; H 1.342 3.820 0.738; H 2.000 2.517 -0.240; H -1.110 1.763 2.424; H -0.453 3.395 2.270; H -1.536 2.745 1.028"}}, {"species": "InH2(NEtMe)", "name": "(ethylmethylamido)dihydridoindium", "formula": "C3H10InN", "spin": "singlet", "starts_relaxed": {"by the learned potential": 32, "by DFT, until clearly higher": 2}, "in_PBE0-D3(BJ)": {"bonds_to_the_centre": [{"ligand": "H", "count": 2, "distances_Å": {"In–H": 1.709}, "bond_order": 0.94, "relaxed_force_constant_N_per_m": 198, "ligand's_intrinsic_charge_e": -0.17}, {"ligand": "NEtMe", "count": 1, "distances_Å": {"In–N": 2.025}, "bond_order": 1.0, "relaxed_force_constant_N_per_m": 284, "ligand's_intrinsic_charge_e": -0.3}], "angles_degrees": {"H–In–H": [130], "H–In–N": [110, 121]}, "centre's_charge_e": {"intrinsic": 0.64, "Bader": 1.22}, "dipole_moment_D": 0.49, "highest_filled_level_eV": -5.96, "orbital_gap_eV": 4.76, "zero_point_energy_kJ_per_mol": 320.0, "entropy_at_298_K_J_per_mol_K": 370, "strongest_harmonic_infrared_bands_[cm⁻¹,km/mol]": [[579, 129], [1831, 167], [1855, 152], [2946, 80], [2963, 224]], "atoms_Å": "In 0.000 0.000 0.000; H -1.675 0.278 -0.191; H 1.041 0.432 1.296; C -0.906 -1.304 -2.909; C 0.572 -1.511 -2.675; N 1.053 -0.977 -1.427; C 2.466 -1.210 -1.262; H -1.163 -0.241 -2.923; H -1.505 -1.783 -2.130; H -1.202 -1.731 -3.868; H 0.794 -2.590 -2.723; H 1.133 -1.061 -3.510; H 2.823 -0.803 -0.314; H 3.052 -0.743 -2.067; H 2.705 -2.284 -1.274"}}], "notes_on_the_results": {"remarks": ["The dimer is bridged by 2 NEtMe."]}, "run_times": ["search over shapes, conformers and spins, with the learned potential OrbMol-v2, 2 runs (15 to 30 atoms): 90 to 523 s each on 4 vCPUs (AMD EPYC).", "PBE0-D3(BJ) relaxations and vibrations, in the DFT code (30 atoms): 605 s on 16 vCPUs (AMD EPYC).", "single points in four functionals, with PBE0's charges and bond orders, in the DFT code (30 atoms): 169 s on 16 vCPUs (AMD EPYC).", "PBE0-D3(BJ) relaxations and vibrations, in the DFT code (15 atoms): 128 s on 8 vCPUs (AMD EPYC).", "single points in four functionals, with PBE0's charges and bond orders, in the DFT code (15 atoms): 65 s on 8 vCPUs (AMD EPYC).", "PBE0 single points without and with spin–orbit coupling, in the DFT code (30 atoms): 38 s on 8 vCPUs (AMD EPYC).", "CCSD(T) in a triple-zeta basis, and MP2 in a quadruple-zeta one, in the DFT code (30 atoms): 51 s on one H200.", "PBE0 single points without and with spin–orbit coupling, in the DFT code (15 atoms): 13 s on 4 vCPUs (AMD EPYC).", "CCSD(T) in a triple-zeta basis, and MP2 in a quadruple-zeta one, in the DFT code (15 atoms): 68 s on 16 vCPUs (AMD EPYC)."]}